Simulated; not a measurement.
{"fragment": "Ru(C6H6)(chd)", "formula": "RuC12H14", "covered_by": "CO*, 6 in the cell, or 3.8 a nm²", "abbreviations": {"chd": "1,3-cyclohexadiene, C6H8", "C6H6": "benzene, C6H6"}, "face": "Ru(0001)", "about": "Part of a network of reactions for the thermal atomic layer deposition of Ru on itself. The slab was cut from the crystal at rev-vdW-DF2's lattice (a = 2.711, c = 4.276 Å), and is 6.4 Å thick, with its lowest 50% of atoms held. In rev-vdW-DF2's tests of this slab with Cl, CO and an adatom, a finer k-mesh than the energies' moved an energy of adsorption by up to 0.01 eV (0.5%), a wider cell (where the site was the same) by 0.01 eV (0.6%), and more held layers by 0.07 eV (3.3%), where the percentages are of those energies' mean size.", "method": "Plane-wave PAW DFT in our DFT code. rev-vdW-DF2 made the structures and vibrations, from starts that learned potentials proposed, and r²SCAN+rVV10, optB88-vdW and RPBE are single points on those structures. optB88-vdW is close kin to rev-vdW-DF2, so their agreement shows little. RPBE has no dispersion, so it binds large fragments too weakly, to the slab and to each other. A star marks what is adsorbed. Energies are electronic, with no zero-point energy unless they say so. PET-MAD ran with D3 dispersion. The slab is Ru100, with its lowest 50 atoms held, in a cell of 1.59 nm² by 27.5 Å, with a dipole correction. Its k-mesh is 2×2 shifted for structures and 3×3 shifted for energies, which are extrapolated from a Gaussian smearing of 0.2 eV. Each energy had a search for lower electronic states. rev-vdW-DF2's also tested for a magnet, and the other methods have spin only where it found one. In a bond or a structure the slab's atoms are marked (s) and the layer's (l), and z is from the slab's highest atom under the layer alone. Atoms count as bonded within 1.22 times the sum of their covalent radii plus 0.1 Å, and hollows of different stacking aren't told apart. Wavenumbers are with the slab held still, so by the reduced mass the stretch of a bond to one of its atoms is too low, by up to about half where that atom is much the lighter. The layer is held still too, so the stretch of a heavy atom's bond to one of its light atoms can be several times too low. The layer's copies are spectators, and whatever the equation names is added to them. Every structure has that same count, which stay whole on the slab but are arranged anew, and its energy is taken against the layer alone, as its own search arranged it, which needn't be the lowest way. What is added can squeeze the spectators into the rest of a small cell, which can cost more than on a wide face at this coverage. Only a metal atom that is added, bare or in a complex, may bond to spectators, and not if one of its ligands is their like. Any other bond to one counts as another species, and so as another step. Whether such a layer would form, or last at a process's temperature, isn't tested here.", "the_layer_alone_in_rev-vdW-DF2": {"copies_by_their_bonds": {"C to 1 Ru": 6}}, "known_errors": ["Against 9 binding energies of H, O and small molecules on Ru, Rh and Ir, derived from measurements, the mean absolute error was 0.33 eV (29% of the mean size) in rev-vdW-DF2, 0.49 (43%) in r²SCAN+rVV10, 0.33 (29%) in optB88-vdW and 0.29 (25%) in RPBE. In rev-vdW-DF2, all of them were too strong. RPBE's error is mostly that of NH₃ and two alkanes, which it binds too weakly or not at all. In rev-vdW-DF2, 7 differences between them of over 0.2 eV (0.61 on average) were 25% off, and 100% had the right sign. So rev-vdW-DF2 missed our pass mark (0.2 eV and 25%, with differences under 50% off and 85% right in sign). Trends between faces are barely tested. No measured case had a halogen, a precursor or a large ligand, or was on Mo or a compound.", "In all 26 whole reactions that were checked against tabulated enthalpies (of metal halides, carbonyls and RuO₄), all four methods put the way from the gaseous precursor to the film too far uphill, by a mean 1.6 to 1.9 eV a molecule (47% to 57% of the mean size). Their spread doesn't show this error, and how it's shared among the steps is unknown.", "That check is of clean faces. Among spectators only two values were checked, water's binding among O on Ru and CO's barrier to burning among O on Rh (with 0.44 of a layer, against the measured 0.5), and the mean absolute error was 0.18 eV (20% of the mean size) in rev-vdW-DF2, 0.33 (37%) in r²SCAN+rVV10, 0.18 (21%) in optB88-vdW and 0.27 (30%) in RPBE. These are too few for a pass.", "A lower arrangement may exist. A fragment that is no step's reactant has seldom had such a start.", "Of 161 random states and tops on covered faces, a search twice as long from another seed found one lower by over 0.1 eV for 29 (18%), by 1.12 eV at most, and only a higher one for 25. It found one for 1 of the 2 that had none.", "In 14 random cases with no spin in the narrower cells, VASP's r²SCAN+rVV10 gave the saddles' heights over their two ends within 0.008 eV of this program's on average (1.0% of their mean size), and 0.04 eV at worst."], "search": "The learned potential PET-MAD relaxed 56 starts, and then 48 changes to the lowest. The starts brought the free molecule down onto the layer or into a hole in it, or took its poses from the clean face, so a lower form may lie behind a barrier. Another learned potential relaxed the lowest again. DFT relaxed 5 of the proposed structures.", "reaction": "Ru(C6H6)(chd)(g) → Ru(C6H6)(chd)*", "its_energy_eV": {"covered": {"rev-vdW-DF2": -2.03, "r²SCAN+rVV10": -2.42, "optB88-vdW": -1.99, "RPBE": 0.19, "range": "2.61 eV, 157% of their mean size (0.43 eV without RPBE)", "signs": "differ, but only by RPBE's"}, "clean": {"rev-vdW-DF2": -1.76, "r²SCAN+rVV10": -2.15, "optB88-vdW": -1.65, "RPBE": 0.2}}, "rise_from_the_clean_face_eV": {"rev-vdW-DF2": -0.27, "r²SCAN+rVV10": -0.28, "optB88-vdW": -0.34, "RPBE": -0.01, "range": "0.33 eV, 147% of their mean size (0.07 eV without RPBE)", "signs": "too near zero to tell"}, "in_rev-vdW-DF2": {"bonded": "C to 1 Ru (×5)", "bonded_on_the_clean_face": "C to 1 Ru (×3)", "bonds_to_the_slab_Å": {"C16–Ru(s)": [2.26], "C18–Ru(s)": [2.53], "C20–Ru(s)": [2.23], "C22–Ru(s)": [2.38], "C24–Ru(s)": [2.27]}, "own_bonds_Å": {"Ru1–C2": 2.13, "Ru1–C4": 2.13, "C2–C4": 1.43, "Ru1–C6": 2.15, "C4–C6": 1.43, "C6–C8": 1.52, "C8–C11": 1.54, "Ru1–C14": 2.14, "C2–C14": 1.43, "C11–C14": 1.52, "Ru1–C16": 2.32, "Ru1–C18": 2.3, "C16–C18": 1.46, "Ru1–C20": 2.3, "C18–C20": 1.46, "Ru1–C22": 2.3, "C20–C22": 1.47, "Ru1–C24": 2.31, "C22–C24": 1.47, "Ru1–C26": 2.11, "C16–C26": 1.46, "C24–C26": 1.46}, "bader_charge_e": 0.13, "bader_charges_e": {"Ru1": 0.67, "C2": -0.1, "C4": -0.09, "C6": -0.11, "C8": 0.05, "C11": 0.05, "C14": -0.11, "C16": -0.16, "C18": -0.16, "C20": -0.19, "C22": -0.17, "C24": -0.15, "C26": -0.1}, "work_function_eV": {"the_layer_alone": 5.92, "with_it": 4.64}, "wavenumbers_cm-1": "36 43 64 64 91 102 108 129 153 196 211 265 292 376 380 394 425 432 440 515 518 549 553 568 607 709 779 792 806 823 826 843 857 866 869 873 878 902 914 928 932 961 988 994 1002 1056 1066 1070 1100 1106 1129 1165 1222 1242 1264 1274 1302 1316 1337 1346 1358 1365 1386 1414 1417 1443 1450 2907 2918 2961 2980 3019 3035 3037 3039 3043 3060 3070 3078 3083 3085", "to_the_nearest_spectators_Å": ["H21–C(l) 2.58", "H23–C(l) 2.66", "H27–O(l) 2.89"], "structure_Å": "Ru1 0.00 0.00 3.92; C2 1.07 -0.15 5.76; H3 2.16 -0.07 5.77; C4 0.25 1.02 5.78; H5 0.70 2.02 5.81; C6 -1.14 0.79 5.56; H7 -1.76 1.68 5.37; C8 -1.85 -0.39 6.20; H9 -2.15 -0.12 7.23; H10 -2.79 -0.58 5.65; C11 -0.96 -1.65 6.19; H12 -0.78 -2.01 7.22; H13 -1.46 -2.48 5.67; C14 0.38 -1.38 5.52; H15 0.99 -2.26 5.30; C16 -0.05 1.53 2.18; H17 -0.19 2.57 2.48; C18 -1.23 0.67 2.10; H19 -2.21 1.12 2.30; C20 -1.12 -0.79 2.08; H21 -1.96 -1.39 2.44; C22 0.23 -1.36 2.09; H23 0.32 -2.43 2.32; C24 1.42 -0.52 2.18; H25 2.36 -0.98 2.49; C26 1.24 0.89 2.47; H27 2.11 1.52 2.68; Ru(s) -0.20 1.47 -0.07; Ru(s) -1.54 -0.92 -0.11; Ru(s) 1.18 -0.93 -0.05; C(l) -4.41 -0.84 1.87; C(l) 2.68 -3.55 1.85; O(l) 4.98 1.32 3.04"}, "run_times": ["a search for a fragment's layers with the learned potential PET-MAD (162 atoms): 6,387 s on 16 vCPUs (Intel Xeon).", "anneals by molecular dynamics, and relaxations with a learned potential, and not DFT (112 atoms): 91 s on one shared H100.", "relaxations with a learned potential, and not DFT, 2 runs (112 to 139 atoms): 1 to 4 s each on one shared H100.", "rev-vdW-DF2 relaxation of a slab in our DFT code, 9 runs (112 to 139 atoms): 231 to 2,895 s each on 16 vCPUs (AMD EPYC, Intel Xeon).", "rev-vdW-DF2 single point on a slab in our DFT code, with a search for lower electronic states, 4 runs (112 to 139 atoms): 101 to 1,570 s each on 16 vCPUs (AMD EPYC, Intel Xeon).", "a search for a fragment's poses with the learned potential PET-MAD (127 atoms): 364 s on 16 vCPUs (AMD EPYC).", "a search for a fragment's poses among spectators with the learned potential PET-MAD (139 atoms): 520 s on 16 vCPUs (AMD EPYC).", "r²SCAN+rVV10 single point on a slab in our DFT code, with a search for lower electronic states, 2 runs (112 to 139 atoms): 564 to 877 s each on 16 vCPUs (AMD EPYC, Intel Xeon).", "optB88-vdW single point on a slab in our DFT code, with a search for lower electronic states, 2 runs (112 to 139 atoms): 188 to 236 s each on 16 vCPUs (AMD EPYC, Intel Xeon).", "RPBE single point on a slab in our DFT code, with a search for lower electronic states, 2 runs (112 to 139 atoms): 74 to 216 s each on 16 vCPUs (AMD EPYC, Intel Xeon).", "a run of our DFT code that needed more memory (139 atoms): 348 s on 16 vCPUs (AMD EPYC).", "rev-vdW-DF2 single point on a slab in our DFT code, with a search for lower electronic states (139 atoms): 556 s on 32 vCPUs (AMD EPYC).", "rev-vdW-DF2 force constants of an adsorbate by finite differences in our DFT code, 5 runs (139 atoms): 1,894 to 5,287 s each on 16 vCPUs (AMD EPYC, Intel Xeon)."]}